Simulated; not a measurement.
{"material": "amorphous Al₀.₉Si₀.₁O₁.₅₅ on GaN", "family": "amorphous insulators on GaN and silicon carbide", "design": {"channel": "GaN", "host": "Al", "guest": "Si", "share": 0.1, "nitrogen": 0}, "what": "one cell of amorphous Al₀.₉Si₀.₁O₁.₅₅", "formula": "Al44O76Si5", "method": "Quenched from the melt with the learned potential PET-MAD, which also gave the vibrations, and relaxed with its cell in r²SCAN (our DFT code). The gap with vibrations is from one snapshot, so its difference from the gap at rest is noisy. A gap is at Γ. It passes over one filled level for every 20 anions, and up to as many empty ones that are spread over fewer than ten atoms. Our DFT code is version 0.2.0, and VASP is version 6.6.1, in our patched build r10. PET-MAD gives forces in two ways, as the gradient of its energy and by a quicker direct prediction, which needn't agree with it. This cell was quenched with the gradient, and the glasses in the method's own check against measurements with the direct forces. The optical permittivity is from r²SCAN in VASP.", "check_against_measurements": {"summary": "Barriers for holes were compared with 18 photoemission values from three groups, mostly of simple oxides on GaN. A change of insulator within one group's values was 0.63 eV off, against 1.03 eV for predicting no change, but among the metal oxides alone it was hardly better than predicting no change. Barriers for electrons failed the same check (1.6 eV off, no better than no change), and oxynitrides, the interface's own dipole and the other properties are unchecked.", "properties": {"barrier for holes": {"bar": "missed, with an error in a change of 0.63 eV, where 0.5 was allowed and predicting no change gives 1.03", "least_change_taken_as_resolved": "0.65 eV"}}, "failed": {"barrier for electrons": "an error in a change of 1.63 eV, against a bar of 0.50 and 1.60 for predicting no change"}}, "known_limit": "Against 12 measured cases on GaN and SiC, ten of this method's conduction edges were within about 0.8 eV, as often high as low. MgO's was about 3 eV too low, and that of an oxide of Al and Ti 1.5 eV too high. So a change in the barrier for electrons between insulators was no better than predicting none.", "caveats": ["By our own rule, a cell is partly crystallised if its cations' strongest Bragg peak is over half a perfect crystal's. Glassy ones have 0.15 to 0.4 of it, and some lie between.", "The hybrid's gaps of these glasses can miss those of real films by about 2 eV either way. Silica's is 9.9 eV against a measured 8.9 (Afanas'ev and Stesmans, 2000), and MgO's barriers on GaN are 2.3 eV for holes and 0.1 for electrons, against a measured 1.2 and 2.8 (Supardan and colleagues, 2019)."], "quench_ps": 14.1, "partly_crystallised": false, "density_g_cm3": 2.954, "optical_permittivity_zz": 2.639, "gap_ev": {"r2scan": 4.526, "hse06": 5.613, "dielectric_dependent_pbe0": 7.676, "dielectric_dependent_pbe0_with_vibrations": 7.405}, "cations": {"Al": {"anions_around": 4.591, "median_bond_angstrom": 1.812}, "Si": {"anions_around": 4.0, "median_bond_angstrom": 1.618}}, "largest_force_left_ev_angstrom": 0.034, "structure_from_learned_potential": {"lattice_angstrom": [[11.257, 0.0, 0.0], [0.0, 11.257, 0.0], [0.0, 0.0, 11.257]], "sites_fractional": [["Al", 0.1155, 0.8254, 0.8177], ["O", 0.4883, 0.6664, 0.5915], ["O", 0.5633, 0.4474, 0.9132], ["O", 0.3426, 0.9541, 0.4149], ["Al", 0.5408, 0.6243, 0.7326], ["O", 0.0956, 0.3414, 0.3199], ["O", 0.8467, 0.5067, 0.8612], ["Al", 0.5917, 0.2262, 0.0287], ["O", 0.8166, 0.3676, 0.6414], ["Si", 0.8281, 0.474, 0.35], ["Al", 0.6816, 0.7471, 0.0731], ["O", 0.1896, 0.5013, 0.8966], ["O", 0.9861, 0.5098, 0.6645], ["Al", 0.3706, 0.0396, 0.1545], ["O", 0.2465, 0.0836, 0.5798], ["Al", 0.718, 0.7727, 0.6171], ["O", 0.7871, 0.7365, 0.4703], ["O", 0.7529, 0.2811, 0.8764], ["O", 0.0459, 0.0665, 0.6744], ["O", 0.7726, 0.9531, 0.8484], ["O", 0.8263, 0.3323, 0.3087], ["Al", 0.4664, 0.4103, 0.3234], ["O", 0.4813, 0.7216, 0.3634], ["Si", 0.4112, 0.6462, 0.4714], ["O", 0.5201, 0.0759, 0.3987], ["Al", 0.6357, 0.8822, 0.8631], ["O", 0.7035, 0.5391, 0.3591], ["O", 0.6542, 0.3472, 0.1041], ["Al", 0.2139, 0.0588, 0.7268], ["O", 0.1211, 0.1276, 0.3927], ["Al", 0.2854, 0.1671, 0.9242], ["Al", 0.6349, 0.1726, 0.3474], ["O", 0.4187, 0.5079, 0.4365], ["Al", 0.6284, 0.016, 0.5248], ["Al", 0.2076, 0.985, 0.3277], ["O", 0.1236, 0.8585, 0.3742], ["Al", 0.4001, 0.661, 0.9862], ["Al", 0.8878, 0.3598, 0.9006], ["O", 0.9127, 0.5101, 0.2338], ["O", 0.6842, 0.7491, 0.2327], ["Al", 0.9023, 0.6457, 0.5245], ["Al", 0.9832, 0.3524, 0.6326], ["Al", 0.2962, 0.4031, 0.1112], ["O", 0.5543, 0.6591, 0.0317], ["O", 0.1381, 0.2981, 0.6148], ["Al", 0.6063, 0.0122, 0.1149], ["O", 0.1539, 0.1408, 0.8547], ["Al", 0.0103, 0.1519, 0.807], ["O", 0.1623, 0.6866, 0.761], ["Al", 0.238, 0.2512, 0.3382], ["O", 0.4095, 0.6243, 0.8252], ["O", 0.7052, 0.071, 0.2341], ["O", 0.1535, 0.469, 0.123], ["O", 0.0521, 0.6977, 0.5272], ["Si", 0.1408, 0.5675, 0.0126], ["O", 0.7173, 0.143, 0.4867], ["Al", 0.1059, 0.604, 0.6429], ["O", 0.4994, 0.0534, 0.612], ["Al", 0.7837, 0.1178, 0.8858], ["O", 0.278, 0.703, 0.4755], ["O", 0.9676, 0.8694, 0.784], ["O", 0.361, 0.8176, 0.9715], ["Al", 0.809, 0.5133, 0.7087], ["O", 0.2428, 0.917, 0.7863], ["Al", 0.9159, 0.9059, 0.9578], ["O", 0.9331, 0.0778, 0.9181], ["Al", 0.8054, 0.3953, 0.1426], ["Al", 0.069, 0.4877, 0.2594], ["O", 0.331, 0.3592, 0.2537], ["O", 0.1232, 0.6185, 0.3206], ["O", 0.6843, 0.1049, 0.0032], ["O", 0.2365, 0.6714, 0.0527], ["O", 0.3898, 0.4974, 0.0274], ["O", 0.9101, 0.5061, 0.46], ["O", 0.2334, 0.5162, 0.6254], ["O", 0.0873, 0.8557, 0.9727], ["O", 0.8651, 0.9496, 0.1012], ["O", 0.3522, 0.1251, 0.7853], ["O", 0.4992, 0.1367, 0.1179], ["O", 0.4882, 0.9354, 0.2016], ["O", 0.9828, 0.303, 0.7911], ["Si", 0.149, 0.7256, 0.4116], ["Al", 0.5886, 0.4995, 0.0643], ["O", 0.0097, 0.6145, 0.0141], ["Al", 0.5955, 0.6298, 0.294], ["Al", 0.8608, 0.6041, 0.984], ["Al", 0.4167, 0.3831, 0.9031], ["O", 0.9563, 0.2362, 0.513], ["O", 0.5186, 0.9815, 0.8322], ["O", 0.9157, 0.3526, 0.048], ["Al", 0.7566, 0.2249, 0.6154], ["Al", 0.4794, 0.904, 0.3536], ["O", 0.828, 0.126, 0.72], ["O", 0.3304, 0.2663, 0.4784], ["O", 0.7471, 0.5461, 0.0809], ["O", 0.822, 0.6618, 0.6612], ["O", 0.6182, 0.8852, 0.4346], ["O", 0.6221, 0.8817, 0.0206], ["O", 0.6262, 0.7607, 0.7551], ["O", 0.5137, 0.2436, 0.8877], ["O", 0.5232, 0.5176, 0.2147], ["Al", 0.5066, 0.1288, 0.7541], ["Al", 0.8665, 0.9707, 0.714], ["O", 0.2869, 0.1232, 0.2581], ["O", 0.8137, 0.7527, 0.9804], ["Al", 0.2195, 0.8326, 0.0591], ["O", 0.6133, 0.2393, 0.6921], ["Al", 0.9733, 0.2361, 0.3513], ["O", 0.6454, 0.5026, 0.7189], ["Al", 0.278, 0.5491, 0.7767], ["Al", 0.7456, 0.8303, 0.356], ["Al", 0.2816, 0.362, 0.607], ["Al", 0.6315, 0.3564, 0.8016], ["O", 0.3117, 0.2979, 0.9963], ["O", 0.2471, 0.921, 0.182], ["O", 0.3576, 0.3958, 0.7546], ["O", 0.9342, 0.1336, 0.2438], ["O", 0.7484, 0.9273, 0.6158], ["Al", 0.1007, 0.1531, 0.5472], ["O", 0.5735, 0.3084, 0.3469], ["Si", 0.8508, 0.0222, 0.2229], ["O", 0.8559, 0.9288, 0.3313], ["Al", 0.3719, 0.9441, 0.8807], ["Al", 0.386, 0.0911, 0.4978], ["O", 0.325, 0.0394, 0.9998]]}, "structure_after_r2scan": {"lattice_angstrom": [[10.971, 0.047, 0.099], [0.047, 11.187, -0.371], [0.099, -0.371, 11.662]], "sites_fractional": [["Al", 0.1117, 0.8256, 0.8122], ["O", 0.5216, 0.677, 0.5914], ["O", 0.5616, 0.452, 0.9098], ["O", 0.3443, 0.9731, 0.4104], ["Al", 0.539, 0.6182, 0.7419], ["O", 0.0978, 0.331, 0.3328], ["O", 0.8499, 0.5159, 0.8466], ["Al", 0.5855, 0.2338, 0.0279], ["O", 0.816, 0.3622, 0.6432], ["Si", 0.8172, 0.4405, 0.3576], ["Al", 0.6795, 0.7531, 0.0737], ["O", 0.1816, 0.5053, 0.9074], ["O", 0.9832, 0.5094, 0.6541], ["Al", 0.359, 0.0493, 0.1505], ["O", 0.2622, 0.1026, 0.5933], ["Al", 0.6799, 0.754, 0.6063], ["O", 0.7822, 0.7388, 0.4574], ["O", 0.7597, 0.2821, 0.8722], ["O", 0.0622, 0.0566, 0.6704], ["O", 0.7647, 0.9561, 0.8529], ["O", 0.8163, 0.2965, 0.367], ["Al", 0.4806, 0.4196, 0.3171], ["O", 0.4977, 0.7141, 0.3731], ["Si", 0.4299, 0.6474, 0.4745], ["O", 0.5284, 0.0984, 0.4086], ["Al", 0.6336, 0.8739, 0.8755], ["O", 0.6993, 0.5244, 0.358], ["O", 0.6558, 0.362, 0.0919], ["Al", 0.219, 0.0574, 0.7271], ["O", 0.1116, 0.1054, 0.4058], ["Al", 0.2723, 0.1674, 0.9304], ["Al", 0.6646, 0.1878, 0.362], ["O", 0.435, 0.5058, 0.4436], ["Al", 0.6291, 0.0143, 0.528], ["Al", 0.2038, 0.9826, 0.33], ["O", 0.1385, 0.8454, 0.3762], ["Al", 0.3915, 0.667, 0.9854], ["Al", 0.8943, 0.3685, 0.8812], ["O", 0.8972, 0.4556, 0.2345], ["O", 0.6926, 0.747, 0.2274], ["Al", 0.8949, 0.6456, 0.5099], ["Al", 0.9858, 0.3494, 0.6325], ["Al", 0.2978, 0.4098, 0.1163], ["O", 0.5457, 0.6693, 0.0329], ["O", 0.1395, 0.301, 0.6049], ["Al", 0.6076, 0.0281, 0.1173], ["O", 0.1484, 0.1481, 0.8485], ["Al", 0.0026, 0.1417, 0.7948], ["O", 0.1534, 0.679, 0.7632], ["Al", 0.2538, 0.2672, 0.3395], ["O", 0.4011, 0.6196, 0.8271], ["O", 0.7099, 0.0764, 0.2375], ["O", 0.1482, 0.4731, 0.1314], ["O", 0.0521, 0.696, 0.5289], ["Si", 0.1333, 0.5699, 0.0271], ["O", 0.7295, 0.1299, 0.495], ["Al", 0.1059, 0.6028, 0.6362], ["O", 0.4962, 0.0499, 0.6127], ["Al", 0.784, 0.121, 0.8915], ["O", 0.2883, 0.6978, 0.4861], ["O", 0.9611, 0.864, 0.776], ["O", 0.3516, 0.822, 0.9645], ["Al", 0.8045, 0.5135, 0.6994], ["O", 0.241, 0.9135, 0.7809], ["Al", 0.9144, 0.914, 0.9531], ["O", 0.9359, 0.0791, 0.9162], ["Al", 0.8069, 0.4204, 0.1087], ["Al", 0.0616, 0.4716, 0.2718], ["O", 0.3359, 0.3726, 0.2539], ["O", 0.1252, 0.6029, 0.3322], ["O", 0.6907, 0.1174, 0.0124], ["O", 0.2312, 0.6792, 0.059], ["O", 0.3893, 0.5021, 0.0312], ["O", 0.9164, 0.5042, 0.4414], ["O", 0.2398, 0.5146, 0.6304], ["O", 0.0809, 0.8592, 0.963], ["O", 0.8676, 0.9543, 0.0953], ["O", 0.3556, 0.1107, 0.8027], ["O", 0.4893, 0.1453, 0.108], ["O", 0.4842, 0.9557, 0.1994], ["O", 0.9869, 0.2973, 0.7773], ["Si", 0.1576, 0.7164, 0.4189], ["Al", 0.5775, 0.5105, 0.0582], ["O", 0.9999, 0.6228, 0.0324], ["Al", 0.6093, 0.6306, 0.293], ["Al", 0.8606, 0.616, 0.9687], ["Al", 0.4116, 0.3835, 0.9027], ["O", 0.9535, 0.2182, 0.5303], ["O", 0.5202, 0.9745, 0.8353], ["O", 0.926, 0.3755, 0.0216], ["Al", 0.7778, 0.2104, 0.6193], ["Al", 0.4884, 0.9501, 0.3456], ["O", 0.8395, 0.1095, 0.7221], ["O", 0.337, 0.2716, 0.4768], ["O", 0.7467, 0.5638, 0.0672], ["O", 0.8001, 0.6512, 0.6363], ["O", 0.6213, 0.9007, 0.4151], ["O", 0.6206, 0.8901, 0.0282], ["O", 0.6246, 0.7499, 0.7719], ["O", 0.5173, 0.2451, 0.8872], ["O", 0.5267, 0.525, 0.2106], ["Al", 0.511, 0.1173, 0.7574], ["Al", 0.8434, 0.9484, 0.7169], ["O", 0.2801, 0.1331, 0.2603], ["O", 0.8069, 0.7623, 0.9681], ["Al", 0.2103, 0.8424, 0.0539], ["O", 0.6244, 0.2221, 0.6987], ["Al", 0.9802, 0.2138, 0.371], ["O", 0.6381, 0.4918, 0.7188], ["Al", 0.2632, 0.5455, 0.7837], ["Al", 0.7529, 0.8336, 0.349], ["Al", 0.2851, 0.3594, 0.6101], ["Al", 0.6327, 0.3501, 0.8019], ["O", 0.3091, 0.3018, 0.999], ["O", 0.2358, 0.928, 0.1804], ["O", 0.3491, 0.388, 0.7597], ["O", 0.9457, 0.1325, 0.244], ["O", 0.7223, 0.9107, 0.6204], ["Al", 0.1073, 0.1449, 0.5543], ["O", 0.5787, 0.306, 0.3282], ["Si", 0.857, 0.0229, 0.2189], ["O", 0.8669, 0.927, 0.3164], ["Al", 0.366, 0.9483, 0.8796], ["Al", 0.3912, 0.1069, 0.5018], ["O", 0.3047, 0.0406, 0.0034]]}, "run_times": ["r²SCAN and HSE06 on the channel's crystal in our DFT code (4 atoms): 11 s on 16 vCPUs (Intel Xeon).", "melt and quench of the insulator on the channel with PET-MAD, 10 runs (307 atoms): 721 to 2,432 s each on 16 vCPUs (AMD EPYC, Intel Xeon).", "r²SCAN relaxation of the stack in our DFT code, 10 runs (397 atoms): 259 to 775 s each on 16 vCPUs (AMD EPYC, Intel Xeon).", "melt, quench and vibrations of the glass with PET-MAD, on its energy's gradient, 6 runs (125 atoms): 4,463 to 4,611 s each on 4 vCPUs (AMD EPYC).", "r²SCAN relaxation of the glass in our DFT code, 6 runs (125 atoms): 143 to 1,448 s each on 16 vCPUs (AMD EPYC, Intel Xeon).", "levels of the glass in our DFT code, once with HSE06 and twice with dielectric-dependent PBE0, 6 runs (125 atoms): 157 to 767 s each on 16 vCPUs (AMD EPYC, Intel Xeon)."]}